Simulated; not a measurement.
{"what": "Modifying a surface, as before an etch: added H, on bare VN(100)", "coverage": "12 H atoms in the cell, which is 17.9 per nm², or 3/2 for each (1×1) cell of the unreconstructed face", "series": "The coverage changes, through 1, 2, 4, 6, 8, 12 and 16 in the cell.", "method": "Plane-wave PAW DFT in our DFT code, with a smooth cutoff centred on 570 eV, a shifted 4×4 mesh, a dipole correction, and Gaussian smearing of 0.2 eV, extrapolated to zero. Slabs and gases were relaxed in r²SCAN+rVV10. RPBE and rev-vdW-DF2 are single points on the r²SCAN+rVV10 structures and lattice, and of those only rev-vdW-DF2 has dispersion. The cell keeps the untreated lattice, so a modified layer can be strained. Energies have no zero-point, thermal or spin–orbit terms, and none is a barrier. Each slab's energy had a search for lower electronic states, spin-polarised ones included. Each gas is the lowest of a few shapes, in each functional's own lowest spin, which needn't be the measured ground state.", "starting_surface": "V₃₂N₃₂, over 67.0 Å². The slab was cut from the bulk crystal, with 4 atomic layers. The lowest 2 are held at the bulk's places.", "search": "Basin hopping with short anneals, on the learned potentials PET-MAD-XS and PET-MAD-S (1.6), which have no spin, tried 12,937 structures, with the added atoms on the surface, in its bonds and beneath it. From the lowest, 200 more were tried on another learned potential. The lowest structures on like materials and with other added elements were also tried here, first on a learned potential. The surface's own atoms could move, but none was added or lost. A structure didn't count if a molecule had come off (but for a hydride that hydrogen bonds hold), if two like added atoms had bonded, if one lay among the held atoms, or if it stood over 6 Å above the starting top. DFT calculated 20 of them and relaxed 16, with PET-MAD-S choosing the optimiser's steps. The lowest in this cell needn't be the real surface's form, nor one that it can reach.", "known_errors": "This surface's values haven't been checked against measurements. On elemental metals, r²SCAN+rVV10 overbound 14 measured adatoms by a mean 12% of their bonds (0.41 eV), and RPBE erred by 5%. Against nine measured enthalpies of reactions among main-group gases, the bare electronic energies were off by a mean 2% (0.16 eV) in r²SCAN+rVV10, 8% in RPBE, 5% in rev-vdW-DF2 and 2% in HSE06. Against four of tungsten's fluorides, which also lack spin–orbit coupling, r²SCAN+rVV10 overbound by a mean 7% (0.9 eV). Removal energies haven't been checked against measurements, and aren't etch rates. They can jump by several eV between coverages, with how well the hole heals. Of about 1,600 whose remaining atoms another calculation also reached, a fifth were over 10% lower with the rest in its lowest known form. RPBE's removal energies can be far below the others'. In one test each on Si, TiN and HfO₂, relaxing the slabs in RPBE at its own volume raised them by 1, 5 and 19% (up to 0.65 eV), which closed under a fifth of that difference. A second search, twice as hard and from another seed, ended over 0.05 eV a cell above or below the first in 3 of 78 plain overlayers, and in 33 of 76 rebuilt layers. Those 33 differed by a median 3% of the mean reaction energy (0.04 eV), and four by over 10%. On the same structures and one k-point, VASP differed from our DFT code by a mean 0.7% in both 173 reaction energies (0.01 eV) and 100 removal energies (0.03 eV). Lower structures can still have been missed. A rebuilt layer's shift of levels depends on the structure that its search ended in, which all the methods share. In 76 such layers a second search moved it by a mean 22% (0.24 eV) in r²SCAN+rVV10, and by up to 2 eV, with a change of sign. It moved 78 plain overlayers' shifts by a mean 4%, and seven of those by 0.05 to 0.5 eV. ", "doubts": ["Some of these results are doubtful; see the notes after them."], "lowest_structure_in_r²SCAN+rVV10": "Back bonds broken in the cell: 11. Added atoms that lie beneath a neighbour, other than H on N, O or a halogen: 0. Formed, and still on the surface: 2 NH₃ (2 bonded to an atom of the surface).", "reaction_energies_eV (negative is downhill)": [{"reaction": "1/2 H₂(g) → H(surface)", "mean_from_the_starting_surface": {"r²SCAN+rVV10": -0.11, "RPBE": -0.05, "rev-vdW-DF2": -0.1}, "methods_on_its_sign": "they agree", "mean_from_8_to_12_in_the_cell": {"r²SCAN+rVV10": -0.08, "RPBE": -0.04, "rev-vdW-DF2": -0.07}}, {"reaction": "H(g) → H(surface)", "mean_from_the_starting_surface": {"r²SCAN+rVV10": -2.44, "RPBE": -2.34, "rev-vdW-DF2": -2.53}, "methods_on_its_sign": "they agree"}], "taking_off_an_atom": {"about": "The energy to take one atom of the surface into the gas, alone or with ligands from within 5 Å. PET-MAD-S ranked up to 12 unlike atoms that have enough within that reach, mostly with only their own and the nearest others, and DFT relaxed what the easiest of those left behind. That had no further search, so each value is an upper bound on its reaction's energy in this cell. A lone atom was taken from a modified site. Bonds and moves are net changes, since a like atom can drop into the hole. Only these products were tried.", "from_this_surface": [{"leaves_as": "VH(g)", "its_unpaired_electrons_in_r²SCAN+rVV10": 4, "energy_eV": {"r²SCAN+rVV10": 6.67, "RPBE": 6.15, "rev-vdW-DF2": 7.44}, "methods_on_the_sign": "they agree", "bonds_cut": {"V–N": 3, "V–H": 2}, "net_bonds_gained_by_the_rest": {"V–H": 1}, "its_ligands": "It had 1 of its 1 ligand already.", "atoms_tried": 8, "largest_move_of_the_rest_Å": 0.34, "doubts": ["Some of these results are doubtful; see the notes after them."], "notes_on_the_results": {"doubts": ["It's magnetic in r²SCAN+rVV10 (35.8 μB over all atoms) but hardly or not at all in rev-vdW-DF2, so that may be r²SCAN's known excess of magnetism.", "In r²SCAN+rVV10 the program warned of: unconfirmed state.", "In RPBE the program warned of: unconfirmed state.", "In rev-vdW-DF2 the program warned of: unconfirmed state."]}}, {"leaves_as": "NH₃(g)", "its_unpaired_electrons_in_r²SCAN+rVV10": 0, "energy_eV": {"r²SCAN+rVV10": 1.1, "RPBE": 0.22, "rev-vdW-DF2": 0.73}, "methods_on_the_sign": "they agree", "bonds_cut": {"V–N": 1}, "net_bonds_gained_by_the_rest": {"V–H": 1}, "its_ligands": "It had 3 of its 3 ligands already.", "atoms_tried": 8, "largest_move_of_the_rest_Å": 0.9, "doubts": ["Some of these results are doubtful; see the notes after them."], "notes_on_the_results": {"doubts": ["It's magnetic in r²SCAN+rVV10 (34.0 μB over all atoms) but hardly or not at all in rev-vdW-DF2, so that may be r²SCAN's known excess of magnetism.", "In r²SCAN+rVV10 the program warned of: unconfirmed state.", "In RPBE the program warned of: unconfirmed state.", "In rev-vdW-DF2 the program warned of: unconfirmed state."]}}], "from_the_starting_surface": [{"leaves_as": "V(g)", "its_unpaired_electrons_in_r²SCAN+rVV10": 5, "energy_eV": {"r²SCAN+rVV10": 7.63, "RPBE": 6.79, "rev-vdW-DF2": 8.02}, "methods_on_the_sign": "they agree", "bonds_cut": {"V–N": 5}, "atoms_tried": 1, "largest_move_of_the_rest_Å": 0.19, "doubts": ["Some of these results are doubtful; see the notes after them."], "with_the_rest_in_its_lowest_known_form": {"about": "Another calculation reached a lower structure of the remaining atoms, by taking VBr₄ off the surface with added Br (4 in the cell). Getting there from this one may take several hops, which weren't calculated, or only another order of the spins.", "energy_eV": {"r²SCAN+rVV10": 7.47, "RPBE": 6.84, "rev-vdW-DF2": 8.05}, "doubts": ["Some of these results are doubtful; see the notes after them."], "notes_on_the_results": {"doubts": ["It's magnetic in r²SCAN+rVV10 (34.9 μB over all atoms) but hardly or not at all in rev-vdW-DF2, so that may be r²SCAN's known excess of magnetism.", "In r²SCAN+rVV10 the program warned of: unconfirmed state.", "In RPBE the program warned of: unconfirmed state.", "In rev-vdW-DF2 the program warned of: unconfirmed state."]}}, "notes_on_the_results": {"doubts": ["It's magnetic in r²SCAN+rVV10 (34.2 μB over all atoms) but hardly or not at all in rev-vdW-DF2, so that may be r²SCAN's known excess of magnetism.", "In r²SCAN+rVV10 the program warned of: unconfirmed state.", "In RPBE the program warned of: unconfirmed state.", "In rev-vdW-DF2 the program warned of: unconfirmed state."]}}]}, "the_modified_layer": {"about": "All in r²SCAN+rVV10, as means over each group. For the surface's own atoms, two numbers are the values before and after the modification. Bonds are judged by distance. A back bond joins two of the starting surface's atoms, other than H and terminal groups, and counts as broken once it's 25% longer or another atom has gone into it. ICOHP (more negative for a stronger covalent bond, and not a bond energy) and the bond order ICOBI come from our DFT code's own, still provisional projection, and compare only between bonds of the same elements. Bader's charges are left out where their basins are in doubt. Löwdin's depend on the projection, and show only trends.", "added_atoms": [{"atoms": "8 H, bonded to 1 N", "height_over_those_Å": 0.4, "Bader_charge_e": 0.38, "Löwdin_charge_e": 0.31, "H–N": {"length_Å": 1.017, "ICOHP_eV": -8.93, "ICOBI": 0.86}}, {"atoms": "1 H, bonded to 5 V", "height_over_those_Å": 0.37, "Bader_charge_e": -0.69, "Löwdin_charge_e": -0.27, "H–V": {"length_Å": 2.087, "range_Å": [1.87, 2.26], "ICOHP_eV": -1.1, "ICOBI": 0.16}}, {"atoms": "1 H, bonded to 4 V", "height_over_those_Å": 0.4, "Bader_charge_e": -0.65, "Löwdin_charge_e": -0.25, "H–V": {"length_Å": 1.961, "range_Å": [1.83, 2.09], "ICOHP_eV": -1.32, "ICOBI": 0.18}}, {"atoms": "1 H, bonded to 3 V", "height_over_those_Å": 0.52, "Bader_charge_e": -0.64, "Löwdin_charge_e": -0.28, "H–V": {"length_Å": 1.957, "range_Å": [1.83, 2.03], "ICOHP_eV": -1.47, "ICOBI": 0.21}}, {"atoms": "1 H, bonded to 1 V", "height_over_those_Å": 1.64, "Bader_charge_e": -0.55, "Löwdin_charge_e": -0.4, "H–V": {"length_Å": 1.766, "ICOHP_eV": -2.87, "ICOBI": 0.54}}], "lowest_and_highest_added_atom_over_the_starting_top_Å": [-0.3, 2.52], "mean_distance_to_the_nearest_like_added_atom_Å": {"H": 1.85}, "the_surface's_atoms": [{"atoms": "1 N, bonded to 2 H of the added atoms", "rise_Å": 1.27, "Bader_charge_e": [-1.64, -1.31], "change_of_Löwdin_charge_e": 0.05, "back_bonds_an_atom": {"before": 5.0, "kept": 2.0, "broken": 3.0}, "kept_back_bonds": {"to": "V", "length_Å": [2.056, 2.123], "ICOHP_eV": [-3.42, -3.09], "ICOBI": [0.537, 0.481]}}, {"atoms": "2 lifted N, bonded to 3 H of the added atoms", "rise_Å": 2.02, "Bader_charge_e": [-1.64, -1.14], "change_of_Löwdin_charge_e": 0.19, "back_bonds_an_atom": {"before": 5.0, "kept": 1.0, "broken": 4.0}, "kept_back_bonds": {"to": "V", "length_Å": [2.057, 2.198], "ICOHP_eV": [-3.43, -2.48], "ICOBI": [0.548, 0.339]}}, {"atoms": "6 V, bonded to 1 H of the added atoms", "rise_Å": 0.0, "Bader_charge_e": [1.66, 1.52], "change_of_Löwdin_charge_e": -0.13, "size_of_the_Hirshfeld_moment_μB": [1.09, 0.98], "back_bonds_an_atom": {"before": 5.5, "kept": 4.7, "broken": 0.8}, "kept_back_bonds": {"to": "N", "length_Å": [2.05, 2.056], "ICOHP_eV": [-3.29, -3.24], "ICOBI": [0.486, 0.472]}}, {"atoms": "2 V, bonded to 2 H of the added atoms", "rise_Å": 0.01, "Bader_charge_e": [1.71, 1.43], "change_of_Löwdin_charge_e": -0.19, "size_of_the_Hirshfeld_moment_μB": [0.84, 1.42], "back_bonds_an_atom": {"before": 5.0, "kept": 3.5, "broken": 1.5}, "kept_back_bonds": {"to": "N", "length_Å": [2.025, 2.046], "ICOHP_eV": [-3.57, -3.45], "ICOBI": [0.582, 0.524]}}, {"atoms": "1 V, bonded to 3 H of the added atoms", "rise_Å": 0.03, "Bader_charge_e": [1.71, 1.52], "change_of_Löwdin_charge_e": -0.22, "size_of_the_Hirshfeld_moment_μB": [0.93, 0.69], "back_bonds_an_atom": {"before": 5.0, "kept": 3.0, "broken": 2.0}, "kept_back_bonds": {"to": "N", "length_Å": [2.002, 1.933], "ICOHP_eV": [-3.79, -4.33], "ICOBI": [0.627, 0.689]}}], "broken_back_bonds_in_the_cell": 11, "the_cell's_net_and_summed_absolute_moments_μB": {"before": [5.45, 36.8], "after": [1.63, 35.8], "note": "19.2 of that last sum lies on the held atoms at the slab's back, and not in the modified layer."}}, "levels_eV": {"work_function_before_and_after": {"r²SCAN+rVV10": [3.64, 1.99], "RPBE": [3.5, 1.92], "rev-vdW-DF2": [4.04, 2.35]}, "its_change": {"r²SCAN+rVV10": -1.66, "RPBE": -1.58, "rev-vdW-DF2": -1.69}}, "other_structures": {"others_that_r²SCAN+rVV10_relaxed_to_within_0.01_to_0.2_eV_a_cell": 0}, "structure": {"about": "Relaxed in r²SCAN+rVV10, in Cartesian Å, and without its 32 deepest atoms.", "cell": [[8.183, 0.0, 0.0], [0.0, 8.183, 0.0], [0.0, 0.0, 26.0]], "added": ["H 3.82 0.80 10.86", "H 4.57 7.51 10.79", "H 0.30 3.24 10.79", "H 7.38 4.48 10.76", "H 0.82 4.81 10.57", "H 2.98 7.60 10.43", "H 6.59 7.74 10.24", "H 7.83 6.67 10.16", "H 1.75 6.41 9.78", "H 2.03 0.03 8.12", "H 0.18 5.95 8.04", "H 6.01 0.24 8.04"], "others": ["N 0.07 4.14 10.37", "N 3.87 8.11 10.36", "N 7.11 7.13 9.62", "N 8.17 1.96 8.39", "N 4.08 2.06 8.36", "N 6.14 4.15 8.35", "N 4.12 6.17 8.34", "N 2.06 4.08 8.32", "V 8.18 3.95 8.19", "V 4.07 0.06 8.17", "V 2.21 5.96 8.13", "V 6.05 6.05 8.13", "V 8.10 0.09 8.12", "V 4.11 4.07 8.08", "V 2.07 2.17 8.05", "V 6.08 2.21 8.05", "V 2.04 8.17 6.25", "V 0.01 6.13 6.23", "V 6.14 0.01 6.23", "V 4.09 1.98 6.22", "V 4.09 6.19 6.22", "V 6.18 4.11 6.21", "V 8.18 2.03 6.20", "V 2.02 4.11 6.19", "N 4.10 4.09 6.19", "N 6.14 6.14 6.18", "N 2.05 6.14 6.18", "N 8.18 8.18 6.17", "N 2.04 2.05 6.15", "N 6.13 2.06 6.15", "N 0.01 4.09 6.13", "N 4.09 0.00 6.12"]}, "notes_on_the_results": {"doubts": ["It's magnetic in r²SCAN+rVV10 (35.8 μB over all atoms) but hardly or not at all in rev-vdW-DF2, so that may be r²SCAN's known excess of magnetism.", "In r²SCAN+rVV10 the program warned of: unconfirmed state.", "In RPBE the program warned of: unconfirmed state.", "In rev-vdW-DF2 the program warned of: unconfirmed state.", "Of the starting surface: It's magnetic in r²SCAN+rVV10 (36.8 μB over all atoms) but hardly or not at all in rev-vdW-DF2, so that may be r²SCAN's known excess of magnetism.", "Of the starting surface: In r²SCAN+rVV10 the program warned of: unconfirmed state.", "Of the starting surface: In RPBE the program warned of: unconfirmed state.", "Of the starting surface: In rev-vdW-DF2 the program warned of: unconfirmed state."]}, "run_times": ["r²SCAN+rVV10 relaxation of the starting surface in our DFT code, with other functionals' single points (64 atoms): 5,488 s on 16 vCPUs (AMD EPYC).", "r²SCAN+rVV10 relaxations of a gas in our DFT code, with other functionals' single points, 5 runs (1 to 4 atoms): 29 to 2,395 s each on 8 vCPUs (AMD EPYC, AMD EPYC 9755).", "relaxations with the treatment undone, on the learned potential PET-MAD-S (1.6): 45 s on 32 vCPUs (AMD EPYC 9755).", "r²SCAN+rVV10 relaxations of the surfaces that products leave behind, in our DFT code, with other functionals' single points, 2 runs (63 to 74 atoms): 2,286 to 9,300 s each on 32 vCPUs (AMD EPYC, Intel Xeon 6975P-C).", "basin hopping on the learned potentials PET-MAD-XS and PET-MAD-S (1.6), 2 runs (76 atoms): 1,456 to 2,202 s each on 16 vCPUs (AMD EPYC, Intel Xeon).", "random changes to structures, with no calculation: 11 s on 4 vCPUs (AMD EPYC).", "relaxations with a learned potential, and not DFT, 3 runs (76 atoms): 2 to 11 s each on one shared H100.", "r²SCAN+rVV10 relaxations of a coverage's candidates in our DFT code, with other functionals' single points (76 atoms): 9,494 s on 32 vCPUs (AMD EPYC).", "a look for atoms to remove, on the learned potential PET-MAD-S (1.6): 96 s on 32 vCPUs (AMD EPYC 9755)."]}